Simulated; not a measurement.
{"formula": "BaBe2H6", "space_group": "C2/c", "property": "spin–orbit splittings at the band edges", "method": {"name": "r²SCAN with spin–orbit coupling", "program": "dft", "known_error": "In our tests on 11 semiconductors with no atom heavier than tellurium, r²SCAN's split-off energies were typically 5% under the measured ones (in Carrier and Wei, arXiv:cond-mat/0403409), while its gaps are usually too narrow, and its spin splittings have had only one test against measurement (Sakano et al., arXiv:1205.3005)."}, "notes": ["The bands, and so the gap, were made self-consistent with spin–orbit coupling, with no atom moved.", "The crystal has an inversion, which with time reversal keeps every level twofold, so no band's spins are split.", "Coordinates of k are in the reciprocal axes of the conventional cell.", "The remaining notes are on the crystal's structure and ground state.", "The gap in r²SCAN is typically 20 to 30% too narrow, by our tests."], "structure": {"cell": {"a": 9.16, "b": 9.765, "c": 4.416, "beta": 107.1}, "sites": [["Ba", "4e", 0, 0.198, 0.25], ["Be", "8f", 0.2092, 0.444, 0.9158], ["H", "8f", 0.1319, 0.0448, 0.9417], ["H", "8f", 0.1372, 0.4488, 0.1751], ["H", "8f", 0.177, 0.3154, 0.761]], "relaxed_in": "r²SCAN", "starting_structure": "a calculated one from the Alexandria database"}, "values": {"r²SCAN_gap_without_the_coupling_eV": 2.98, "r²SCAN_gap_with_the_coupling_eV": 2.98, "valence_top_at": "near k = (0.38, 0.02, −0.15)", "conduction_bottom_at": "Γ", "valence_spin_splitting_meV": 0, "valence_spin_splitting_coefficient_α_eV_Å": 0, "conduction_spin_splitting_meV": 0, "conduction_spin_splitting_coefficient_α_eV_Å": 0}, "ground_state": {"method": "r²SCAN", "program": "dft", "energy_above_hull_meV_per_atom": 46, "magnetic_order": "none"}, "notes_on_the_results": {"notes": ["Without the coupling, neither edge is a threefold level that lies clear of the other bands, so no split-off energy is given."]}, "run_times": {"this_property": ["r²SCAN+SOC single point with band energies (18 atoms, 60 k-points, with a search for the band edges over many further k-points): 11 s on 16 vCPUs (AMD EPYC)."]}}